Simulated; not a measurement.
{"material": "amorphous NbTaO₅ on GaN", "family": "amorphous insulators on GaN and silicon carbide", "design": {"channel": "GaN", "host": "Nb", "guest": "Ta", "share": 0.5, "nitrogen": 0}, "what": "one cell of amorphous NbTaO₅", "formula": "Nb14Ta14O70", "method": "Quenched from the melt with the learned potential PET-MAD, which also gave the vibrations, and relaxed with its cell in r²SCAN (our DFT code). The gap with vibrations is from one snapshot, so its difference from the gap at rest is noisy. A gap is at Γ. It passes over one filled level for every 20 anions, and up to as many empty ones that are spread over fewer than ten atoms. The number of empty levels that are passed over is 0 in r²SCAN, 0 in HSE06, and in dielectric-dependent PBE0 0 at rest and 2 in the snapshot. So those four gaps may not all end on the same level. With no empty level passed over in each, and the same filled ones, the gaps would be 3.42, 4.44, 5.41 and 4.72 eV. Our DFT code is version 0.2.0, and VASP is version 6.6.1, in our patched build r10. PET-MAD gives forces in two ways, as the gradient of its energy and by a quicker direct prediction, which needn't agree with it. This cell was quenched with the gradient, and the glasses in the method's own check against measurements with the direct forces. The optical permittivity is from r²SCAN in VASP.", "check_against_measurements": {"summary": "Barriers for holes were compared with 18 photoemission values from three groups, mostly of simple oxides on GaN. A change of insulator within one group's values was 0.63 eV off, against 1.03 eV for predicting no change, but among the metal oxides alone it was hardly better than predicting no change. Barriers for electrons failed the same check (1.6 eV off, no better than no change), and oxynitrides, the interface's own dipole and the other properties are unchecked.", "properties": {"barrier for holes": {"bar": "missed, with an error in a change of 0.63 eV, where 0.5 was allowed and predicting no change gives 1.03", "least_change_taken_as_resolved": "0.65 eV"}}, "failed": {"barrier for electrons": "an error in a change of 1.63 eV, against a bar of 0.50 and 1.60 for predicting no change"}}, "known_limit": "Against 12 measured cases on GaN and SiC, ten of this method's conduction edges were within about 0.8 eV, as often high as low. MgO's was about 3 eV too low, and that of an oxide of Al and Ti 1.5 eV too high. So a change in the barrier for electrons between insulators was no better than predicting none.", "caveats": ["By our own rule, a cell is partly crystallised if its cations' strongest Bragg peak is over half a perfect crystal's. Glassy ones have 0.15 to 0.4 of it, and some lie between.", "The hybrid's gaps of these glasses can miss those of real films by about 2 eV either way. Silica's is 9.9 eV against a measured 8.9 (Afanas'ev and Stesmans, 2000), and MgO's barriers on GaN are 2.3 eV for holes and 0.1 for electrons, against a measured 1.2 and 2.8 (Supardan and colleagues, 2019)."], "quench_ps": 13.8, "partly_crystallised": false, "density_g_cm3": 4.843, "optical_permittivity_zz": 3.67, "gap_ev": {"r2scan": 3.42, "hse06": 4.44, "dielectric_dependent_pbe0": 5.406, "dielectric_dependent_pbe0_with_vibrations": 5.041}, "cations": {"Nb": {"anions_around": 5.357, "median_bond_angstrom": 1.946}, "Ta": {"anions_around": 5.286, "median_bond_angstrom": 1.943}}, "largest_force_left_ev_angstrom": 0.055, "structure_from_learned_potential": {"lattice_angstrom": [[11.883, 0.0, 0.0], [0.0, 11.883, 0.0], [0.0, 0.0, 11.883]], "sites_fractional": [["O", 0.1192, 0.2539, 0.8362], ["O", 0.1724, 0.6347, 0.186], ["O", 0.6221, 0.7706, 0.2534], ["O", 0.4296, 0.8193, 0.3992], ["Nb", 0.1788, 0.8769, 0.9821], ["O", 0.7214, 0.3795, 0.4239], ["O", 0.2617, 0.9068, 0.8063], ["Nb", 0.1384, 0.3147, 0.4308], ["Ta", 0.4329, 0.6801, 0.9682], ["O", 0.8051, 0.383, 0.6137], ["O", 0.3459, 0.5274, 0.5181], ["Nb", 0.1347, 0.7777, 0.2617], ["O", 0.7067, 0.8814, 0.0437], ["O", 0.9658, 0.7893, 0.5212], ["O", 0.1142, 0.3338, 0.5883], ["Nb", 0.3486, 0.5487, 0.6737], ["O", 0.9869, 0.4289, 0.7622], ["O", 0.8772, 0.8946, 0.7224], ["Nb", 0.0162, 0.1441, 0.8795], ["O", 0.6969, 0.1806, 0.0569], ["O", 0.5541, 0.5953, 0.9148], ["O", 0.26, 0.1134, 0.2114], ["Ta", 0.3729, 0.1028, 0.0927], ["O", 0.7425, 0.5379, 0.7664], ["Ta", 0.3692, 0.6747, 0.4422], ["Ta", 0.3417, 0.3889, 0.9872], ["O", 0.1242, 0.1717, 0.3757], ["O", 0.9907, 0.7317, 0.3111], ["Nb", 0.7854, 0.2921, 0.0383], ["O", 0.6118, 0.9873, 0.2603], ["O", 0.5352, 0.8273, 0.6713], ["O", 0.0713, 0.9355, 0.3557], ["O", 0.3763, 0.9505, 0.6428], ["Nb", 0.5411, 0.9811, 0.6197], ["Ta", 0.3915, 0.8109, 0.7455], ["Ta", 0.8819, 0.6857, 0.4239], ["O", 0.1882, 0.4351, 0.3347], ["O", 0.7113, 0.3956, 0.9449], ["Ta", 0.669, 0.2984, 0.5617], ["O", 0.297, 0.272, 0.471], ["O", 0.1854, 0.5364, 0.7054], ["O", 0.9223, 0.0275, 0.5452], ["Ta", 0.3857, 0.2605, 0.5977], ["Nb", 0.2695, 0.5151, 0.2186], ["Ta", 0.0375, 0.9312, 0.5082], ["O", 0.2769, 0.9932, 0.0249], ["O", 0.8182, 0.3514, 0.1913], ["O", 0.6705, 0.9993, 0.7137], ["O", 0.4977, 0.1371, 0.62], ["O", 0.3561, 0.2236, 0.9956], ["O", 0.8425, 0.5654, 0.3136], ["O", 0.89, 0.5725, 0.5324], ["O", 0.2215, 0.7148, 0.3909], ["O", 0.5125, 0.3421, 0.5458], ["O", 0.6315, 0.338, 0.7213], ["Ta", 0.22, 0.0139, 0.6853], ["Nb", 0.8684, 0.5077, 0.6844], ["O", 0.4932, 0.0041, 0.0654], ["O", 0.2885, 0.1535, 0.6856], ["Ta", 0.9976, 0.7983, 0.7393], ["O", 0.0579, 0.8167, 0.879], ["O", 0.9479, 0.6534, 0.7302], ["O", 0.2535, 0.8972, 0.2741], ["O", 0.9244, 0.238, 0.9785], ["O", 0.3497, 0.7131, 0.6059], ["O", 0.3222, 0.373, 0.6916], ["O", 0.592, 0.9533, 0.4758], ["O", 0.0688, 0.0343, 0.9656], ["O", 0.7504, 0.1648, 0.592], ["O", 0.4802, 0.3879, 0.9112], ["O", 0.3812, 0.0581, 0.3989], ["O", 0.3518, 0.6601, 0.8062], ["O", 0.2306, 0.4231, 0.8888], ["O", 0.1853, 0.0127, 0.521], ["O", 0.2835, 0.3763, 0.1399], ["O", 0.4886, 0.758, 0.0897], ["Nb", 0.5906, 0.7895, 0.3994], ["Ta", 0.5879, 0.8848, 0.1265], ["O", 0.1029, 0.843, 0.1189], ["O", 0.5418, 0.6522, 0.4517], ["O", 0.2729, 0.7582, 0.9886], ["O", 0.6152, 0.1929, 0.4219], ["Nb", 0.1399, 0.3896, 0.7426], ["O", 0.9774, 0.359, 0.3913], ["Ta", 0.8421, 0.4112, 0.3335], ["Nb", 0.8164, 0.0459, 0.6774], ["O", 0.7529, 0.7669, 0.4437], ["Nb", 0.5319, 0.0954, 0.3401], ["O", 0.3624, 0.5464, 0.0492], ["O", 0.496, 0.516, 0.714], ["O", 0.4668, 0.8207, 0.8806], ["O", 0.8708, 0.123, 0.7964], ["Nb", 0.6039, 0.4549, 0.8282], ["O", 0.4716, 0.1676, 0.2159], ["O", 0.081, 0.0583, 0.7427], ["O", 0.3832, 0.577, 0.3004], ["Ta", 0.2328, 0.0356, 0.3446], ["O", 0.1149, 0.8613, 0.644]]}, "structure_after_r2scan": {"lattice_angstrom": [[11.804, 0.372, 0.349], [0.372, 12.008, 0.259], [0.349, 0.259, 12.009]], "sites_fractional": [["O", 0.1132, 0.2484, 0.8308], ["O", 0.19, 0.6489, 0.1945], ["O", 0.6291, 0.7382, 0.2248], ["O", 0.4329, 0.8119, 0.3772], ["Nb", 0.1592, 0.8848, 0.99], ["O", 0.7322, 0.3816, 0.4369], ["O", 0.2547, 0.9091, 0.7958], ["Nb", 0.1498, 0.3271, 0.4377], ["Ta", 0.4102, 0.6826, 0.9664], ["O", 0.8264, 0.397, 0.6266], ["O", 0.3614, 0.5247, 0.5221], ["Nb", 0.1505, 0.7851, 0.2759], ["O", 0.6969, 0.8542, 0.0115], ["O", 0.9492, 0.8025, 0.5237], ["O", 0.1249, 0.3483, 0.5918], ["Nb", 0.3545, 0.5481, 0.6769], ["O", 0.9946, 0.4382, 0.7692], ["O", 0.8777, 0.9061, 0.7388], ["Nb", 0.0026, 0.1466, 0.8685], ["O", 0.7044, 0.1955, 0.0992], ["O", 0.5436, 0.5961, 0.9142], ["O", 0.2437, 0.1105, 0.2031], ["Ta", 0.3601, 0.0898, 0.0833], ["O", 0.7409, 0.543, 0.7778], ["Ta", 0.3879, 0.6664, 0.4391], ["Ta", 0.3358, 0.3806, 0.9955], ["O", 0.1404, 0.1845, 0.3895], ["O", 0.0034, 0.7371, 0.3232], ["Nb", 0.789, 0.3018, 0.0604], ["O", 0.6016, 0.9421, 0.2444], ["O", 0.5389, 0.823, 0.6692], ["O", 0.0735, 0.9386, 0.365], ["O", 0.3748, 0.9445, 0.6265], ["Nb", 0.5408, 0.9701, 0.6017], ["Ta", 0.3873, 0.8082, 0.7372], ["Ta", 0.8853, 0.6948, 0.4272], ["O", 0.1954, 0.4488, 0.3402], ["O", 0.7051, 0.4032, 0.9671], ["Ta", 0.6903, 0.3237, 0.5924], ["O", 0.315, 0.2863, 0.4667], ["O", 0.1916, 0.5377, 0.7157], ["O", 0.9174, 0.0382, 0.5489], ["Ta", 0.3947, 0.2602, 0.5924], ["Nb", 0.2836, 0.5202, 0.2194], ["Ta", 0.0315, 0.9298, 0.5174], ["O", 0.2628, 0.9933, 0.0147], ["O", 0.8347, 0.3663, 0.1981], ["O", 0.6697, 0.9958, 0.6895], ["O", 0.4917, 0.1227, 0.6029], ["O", 0.3479, 0.2181, 0.9912], ["O", 0.8538, 0.5724, 0.3298], ["O", 0.8905, 0.5923, 0.5488], ["O", 0.2324, 0.7167, 0.3974], ["O", 0.5307, 0.3334, 0.5611], ["O", 0.6478, 0.3448, 0.7453], ["Ta", 0.2182, 0.0193, 0.6757], ["Nb", 0.875, 0.522, 0.697], ["O", 0.4819, 0.9827, 0.0527], ["O", 0.284, 0.1537, 0.6736], ["Ta", 0.996, 0.8001, 0.7573], ["O", 0.0504, 0.8151, 0.8939], ["O", 0.946, 0.6607, 0.7464], ["O", 0.2596, 0.9, 0.2712], ["O", 0.9161, 0.2394, 0.9757], ["O", 0.364, 0.7084, 0.601], ["O", 0.3268, 0.3673, 0.6944], ["O", 0.5816, 0.9441, 0.4547], ["O", 0.0511, 0.0311, 0.9555], ["O", 0.7457, 0.1792, 0.5931], ["O", 0.4808, 0.386, 0.9269], ["O", 0.3697, 0.0593, 0.3906], ["O", 0.3444, 0.6619, 0.8033], ["O", 0.2235, 0.4116, 0.8976], ["O", 0.1808, 0.0052, 0.5208], ["O", 0.2927, 0.3745, 0.1517], ["O", 0.471, 0.7457, 0.0842], ["Nb", 0.5955, 0.7878, 0.3632], ["Ta", 0.5807, 0.8587, 0.1052], ["O", 0.0993, 0.856, 0.1318], ["O", 0.5547, 0.651, 0.4379], ["O", 0.257, 0.7594, 0.988], ["O", 0.608, 0.1695, 0.368], ["Nb", 0.1504, 0.3893, 0.7495], ["O", 0.9874, 0.3659, 0.3972], ["Ta", 0.8517, 0.4185, 0.3404], ["Nb", 0.8125, 0.051, 0.6812], ["O", 0.7501, 0.7772, 0.4219], ["Nb", 0.5261, 0.0721, 0.3179], ["O", 0.3496, 0.5442, 0.0473], ["O", 0.4958, 0.5091, 0.7251], ["O", 0.4517, 0.8161, 0.8731], ["O", 0.8546, 0.1316, 0.7962], ["Nb", 0.6062, 0.4616, 0.8511], ["O", 0.4604, 0.1409, 0.1927], ["O", 0.0712, 0.0645, 0.7315], ["O", 0.3944, 0.5719, 0.2996], ["Ta", 0.2265, 0.0387, 0.3443], ["O", 0.1074, 0.8524, 0.6483]]}, "run_times": ["r²SCAN and HSE06 on the channel's crystal in our DFT code (4 atoms): 11 s on 16 vCPUs (Intel Xeon).", "melt and quench of the insulator on the channel with PET-MAD, 10 runs (282 atoms): 754 to 1,486 s each on 16 vCPUs (AMD EPYC, Intel Xeon).", "r²SCAN relaxation of the stack in our DFT code, 10 runs (372 atoms): 344 to 910 s each on 16 vCPUs (AMD EPYC, Intel Xeon).", "melt, quench and vibrations of the glass with PET-MAD, on its energy's gradient, 6 runs (98 atoms): 2,170 to 2,388 s each on 4 vCPUs (Intel Xeon).", "r²SCAN relaxation of the glass in our DFT code, 6 runs (98 atoms): 150 to 991 s each on 16 vCPUs (AMD EPYC, Intel Xeon).", "levels of the glass in our DFT code, once with HSE06 and twice with dielectric-dependent PBE0, 6 runs (98 atoms): 234 to 386 s each on 16 vCPUs (AMD EPYC)."]}